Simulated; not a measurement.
{"formula": "CaLa2O2", "space_group": "I4/mmm", "property": "band gap", "method": {"name": "HSE06, without phonons or spin–orbit coupling", "program": "dft", "known_error": "In our tests HSE06 left no gap in two magnets that are measured to have one of about 1 eV or more."}, "notes": ["The calculation keeps the crystal's symmetry, so it could miss a gap that needs orbitals or charges to order, or atoms to pair.", "The remaining notes are on the crystal's structure and ground state.", "Without a U, r²SCAN+rVV10 can turn an insulating oxide or halide with moments into a metal.", "r²SCAN+rVV10 can give a metal moments that are too large, or that the real one lacks, and can choose the wrong order."], "caution": "Some of these results are doubtful; see the notes after them.", "values": {"band_gap_eV": 0.0, "sizes_of_the_largest_moments_within_atomic_spheres_μB": {"Ca": 0.1}}, "structure": {"cell": {"a": 4.146, "c": 17.468}, "sites": [["Ca", "2a", 0, 0, 0], ["La", "4e", 0, 0, 0.3165], ["O", "4d", 0, 0.5, 0.25]], "relaxed_in": "r²SCAN+rVV10", "starting_structure": "a calculated one from the Alexandria database"}, "ground_state": {"method": "r²SCAN+rVV10", "program": "dft", "energy_above_hull_meV_per_atom": 123, "band_gap_eV": 0.0, "magnetic_order": "ferromagnetic"}, "notes_on_the_results": {"notes": ["Neither spin has a gap at the Fermi level in HSE06.", "HSE06's run for the gap ends with other moments than the ground state's: the net moment per formula unit goes from 1.15 to 0.80 μB."]}, "run_times": {"this_property": ["HSE06 single point with band energies (5 atoms, 147 k-points, bands at 11 k-points, spin-polarised): 4.2 min on 16 vCPUs (AMD EPYC)."]}}